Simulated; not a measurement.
{"material": "amorphous Ga₀.₇Ba₀.₃O₁.₃₅ on GaN", "family": "amorphous insulators on GaN and silicon carbide", "design": {"channel": "GaN", "host": "Ga", "guest": "Ba", "share": 0.3, "nitrogen": 0}, "what": "one periodic stack of amorphous Ga₀.₇Ba₀.₃O₁.₃₅ and GaN(0001), with two interfaces", "formula": "Ba15Ga156H18N120O78", "method": "Quenched from the melt with the learned potential PET-MAD, and partly relaxed in r²SCAN with the channel's inner planes held. The barriers use this stack's line-up, HSE06 edges for the channel, and dielectric-dependent PBE0 edges for the vibrating glass. The channel is two mirrored halves, whose backs are capped with hydrogen and face each other across a gap.", "check_against_measurements": {"summary": "Barriers for holes were compared with 18 photoemission values from three groups, mostly of simple oxides on GaN. A change of insulator within one group's values was 0.63 eV off, against 1.03 eV for predicting no change, but among the metal oxides alone it was hardly better than predicting no change. Barriers for electrons failed the same check (1.6 eV off, no better than no change), and oxynitrides, the interface's own dipole and the other properties are unchecked.", "properties": {"barrier for holes": {"bar": "missed, with an error in a change of 0.63 eV, where 0.5 was allowed and predicting no change gives 1.03", "least_change_taken_as_resolved": "0.65 eV"}}, "failed": {"barrier for electrons": "an error in a change of 1.63 eV, against a bar of 0.50 and 1.60 for predicting no change"}}, "known_limit": "Against 12 measured cases on GaN and SiC, ten of this method's conduction edges were within about 0.8 eV, as often high as low. MgO's was about 3 eV too low, and that of an oxide of Al and Ti 1.5 eV too high. So a change in the barrier for electrons between insulators was no better than predicting none.", "caveats": ["By our own rule, a cell is partly crystallised if its cations' strongest Bragg peak is over half a perfect crystal's. Glassy ones have 0.15 to 0.4 of it, and some lie between.", "The hybrid's gaps of these glasses can miss those of real films by about 2 eV either way. Silica's is 9.9 eV against a measured 8.9 (Afanas'ev and Stesmans, 2000), and MgO's barriers on GaN are 2.3 eV for holes and 0.1 for electrons, against a measured 1.2 and 2.8 (Supardan and colleagues, 2019)."], "against_photoemission": "This very pair wasn't compared. In the check's Ga₂O₃ on GaN, the insulator's conduction edge over the channel's valence edge is 0.38 eV below one group's measured value, and the barrier for holes is within 0.1 eV of one group's measured value. This design may miss by another amount.", "quench_ps": 13.8, "partly_crystallised": false, "strongest_bragg_peak_of_the_cations": 0.291, "barriers_ev": {"electrons": 1.198, "holes": 0.714}, "r2scan_gap_at_one_k_point_ev": 2.084, "largest_force_left_ev_angstrom": 0.12, "structure_from_learned_potential": {"lattice_angstrom": [[9.567, 5.524, 0.0], [-9.567, 5.524, 0.0], [0.0, 0.0, 48.868]], "sites_fractional": [["Ga", 0.0021, 0.5032, 0.5735], ["Ga", 0.1682, 0.8371, 0.5735], ["Ga", 0.9999, 0.0007, 0.5739], ["Ga", 0.1682, 0.338, 0.5743], ["Ga", 0.3352, 0.6681, 0.5731], ["Ga", 0.3374, 0.1693, 0.5748], ["Ga", 0.5012, 0.5026, 0.5732], ["Ga", 0.6685, 0.8371, 0.5741], ["Ga", 0.5046, 0.0036, 0.5744], ["Ga", 0.6678, 0.335, 0.5735], ["Ga", 0.8336, 0.6687, 0.5729], ["Ga", 0.8357, 0.1704, 0.5725], ["N", 0.1688, 0.6703, 0.561], ["N", 0.337, 0.0026, 0.5613], ["N", 0.1689, 0.169, 0.5623], ["N", 0.335, 0.5019, 0.5603], ["N", 0.5021, 0.8365, 0.561], ["N", 0.5015, 0.3358, 0.5608], ["N", 0.6675, 0.6704, 0.5608], ["N", 0.8344, 0.0022, 0.5606], ["N", 0.6678, 0.169, 0.5606], ["N", 0.8342, 0.5018, 0.5607], ["N", 0.0011, 0.8351, 0.5605], ["N", 0.002, 0.3367, 0.5604], ["Ga", 0.1669, 0.6672, 0.521], ["Ga", 0.3341, 0.0005, 0.5213], ["Ga", 0.1672, 0.1671, 0.5216], ["Ga", 0.3334, 0.5, 0.5208], ["Ga", 0.5005, 0.834, 0.5211], ["Ga", 0.5001, 0.3334, 0.521], ["Ga", 0.6667, 0.6673, 0.5209], ["Ga", 0.8334, 0.9999, 0.5208], ["Ga", 0.6665, 0.1668, 0.5208], ["Ga", 0.8334, 0.5, 0.5209], ["Ga", 0.0002, 0.8336, 0.5208], ["Ga", 0.0005, 0.3339, 0.5208], ["N", 0.0, 0.5, 0.5079], ["N", 0.1667, 0.8333, 0.5079], ["N", 0.0, 0.0, 0.5079], ["N", 0.1667, 0.3333, 0.5079], ["N", 0.3333, 0.6667, 0.5079], ["N", 0.3333, 0.1667, 0.5079], ["N", 0.5, 0.5, 0.5079], ["N", 0.6667, 0.8333, 0.5079], ["N", 0.5, 0.0, 0.5079], ["N", 0.6667, 0.3333, 0.5079], ["N", 0.8333, 0.6667, 0.5079], ["N", 0.8333, 0.1667, 0.5079], ["Ga", 0.0, 0.5, 0.4679], ["Ga", 0.1667, 0.8333, 0.4679], ["Ga", 0.0, 0.0, 0.4679], ["Ga", 0.1667, 0.3333, 0.4679], ["Ga", 0.3333, 0.6667, 0.4679], ["Ga", 0.3333, 0.1667, 0.4679], ["Ga", 0.5, 0.5, 0.4679], ["Ga", 0.6667, 0.8333, 0.4679], ["Ga", 0.5, 0.0, 0.4679], ["Ga", 0.6667, 0.3333, 0.4679], ["Ga", 0.8333, 0.6667, 0.4679], ["Ga", 0.8333, 0.1667, 0.4679], ["N", 0.1667, 0.6667, 0.4548], ["N", 0.3333, 1.0, 0.4548], ["N", 0.1667, 0.1667, 0.4548], ["N", 0.3333, 0.5, 0.4548], ["N", 0.5, 0.8333, 0.4548], ["N", 0.5, 0.3333, 0.4548], ["N", 0.6667, 0.6667, 0.4548], ["N", 0.8333, 1.0, 0.4548], ["N", 0.6667, 0.1667, 0.4548], ["N", 0.8333, 0.5, 0.4548], ["N", 0.0, 0.8333, 0.4548], ["N", 1.0, 0.3333, 0.4548], ["Ga", 0.1667, 0.6667, 0.4147], ["Ga", 0.3333, 1.0, 0.4147], ["Ga", 0.1667, 0.1667, 0.4147], ["Ga", 0.3333, 0.5, 0.4147], ["Ga", 0.5, 0.8333, 0.4147], ["Ga", 0.5, 0.3333, 0.4147], ["Ga", 0.6667, 0.6667, 0.4147], ["Ga", 0.8333, 1.0, 0.4147], ["Ga", 0.6667, 0.1667, 0.4147], ["Ga", 0.8333, 0.5, 0.4147], ["Ga", 0.0, 0.8333, 0.4147], ["Ga", 1.0, 0.3333, 0.4147], ["N", 0.0, 0.5, 0.4016], ["N", 0.1667, 0.8333, 0.4016], ["N", 0.0, 0.0, 0.4016], ["N", 0.1667, 0.3333, 0.4016], ["N", 0.3333, 0.6667, 0.4016], ["N", 0.3333, 0.1667, 0.4016], ["N", 0.5, 0.5, 0.4016], ["N", 0.6667, 0.8333, 0.4016], ["N", 0.5, 0.0, 0.4016], ["N", 0.6667, 0.3333, 0.4016], ["N", 0.8333, 0.6667, 0.4016], ["N", 0.8333, 0.1667, 0.4016], ["Ga", 0.0, 0.5, 0.3616], ["Ga", 0.1667, 0.8333, 0.3616], ["Ga", 0.0, 0.0, 0.3616], ["Ga", 0.1667, 0.3333, 0.3616], ["Ga", 0.3333, 0.6667, 0.3616], ["Ga", 0.3333, 0.1667, 0.3616], ["Ga", 0.5, 0.5, 0.3616], ["Ga", 0.6667, 0.8333, 0.3616], ["Ga", 0.5, 0.0, 0.3616], ["Ga", 0.6667, 0.3333, 0.3616], ["Ga", 0.8333, 0.6667, 0.3616], ["Ga", 0.8333, 0.1667, 0.3616], ["N", 0.1667, 0.6667, 0.3485], ["N", 0.3333, 1.0, 0.3485], ["N", 0.1667, 0.1667, 0.3485], ["N", 0.3333, 0.5, 0.3485], ["N", 0.5, 0.8333, 0.3485], ["N", 0.5, 0.3333, 0.3485], ["N", 0.6667, 0.6667, 0.3485], ["N", 0.8333, 1.0, 0.3485], ["N", 0.6667, 0.1667, 0.3485], ["N", 0.8333, 0.5, 0.3485], ["N", 0.0, 0.8333, 0.3485], ["N", 1.0, 0.3333, 0.3485], ["H", 0.3333, 1.0, 0.3276], ["H", 0.1667, 0.1667, 0.3276], ["H", 0.3333, 0.5, 0.3276], ["H", 0.5, 0.8333, 0.3276], ["H", 0.6667, 0.6667, 0.3276], ["H", 0.6667, 0.1667, 0.3276], ["H", 0.8333, 0.5, 0.3276], ["H", 0.0, 0.8333, 0.3276], ["H", 1.0, 0.3333, 0.3276], ["Ga", 0.0004, 0.5021, 0.9985], ["Ga", 0.1701, 0.8358, 0.0016], ["Ga", 0.9997, 0.0003, 0.9989], ["Ga", 0.1658, 0.3314, 0.9983], ["Ga", 0.3333, 0.665, 0.0008], ["Ga", 0.3325, 0.1683, 0.0015], ["Ga", 0.4973, 0.4984, 0.0013], ["Ga", 0.6644, 0.8277, 0.0014], ["Ga", 0.5045, 0.001, 0.0014], ["Ga", 0.669, 0.3347, 0.9984], ["Ga", 0.8333, 0.6653, 0.9993], ["Ga", 0.833, 0.1657, 0.0005], ["N", 0.1674, 0.6667, 0.0134], ["N", 0.3375, 0.0019, 0.0139], ["N", 0.1638, 0.1662, 0.0132], ["N", 0.3305, 0.4978, 0.0135], ["N", 0.4996, 0.832, 0.0131], ["N", 0.5028, 0.3344, 0.0128], ["N", 0.6661, 0.6637, 0.0138], ["N", 0.8311, 0.9976, 0.0131], ["N", 0.6685, 0.1686, 0.0133], ["N", 0.8341, 0.4997, 0.0127], ["N", 0.0006, 0.8338, 0.0122], ["N", 0.9997, 0.3338, 0.0117], ["Ga", 0.1663, 0.6661, 0.0531], ["Ga", 0.334, 0.0003, 0.0536], ["Ga", 0.1658, 0.1668, 0.0529], ["Ga", 0.3326, 0.4992, 0.0532], ["Ga", 0.4999, 0.833, 0.0534], ["Ga", 0.5012, 0.3336, 0.053], ["Ga", 0.6669, 0.6661, 0.0534], ["Ga", 0.8336, 1.0, 0.0531], ["Ga", 0.6673, 0.1676, 0.0532], ["Ga", 0.8336, 0.4998, 0.0526], ["Ga", 0.9997, 0.8335, 0.0527], ["Ga", 0.0006, 0.334, 0.0524], ["N", 0.0, 0.5, 0.0662], ["N", 0.1667, 0.8333, 0.0662], ["N", 0.0, 0.0, 0.0662], ["N", 0.1667, 0.3333, 0.0662], ["N", 0.3333, 0.6667, 0.0662], ["N", 0.3333, 0.1667, 0.0662], ["N", 0.5, 0.5, 0.0662], ["N", 0.6667, 0.8333, 0.0662], ["N", 0.5, 0.0, 0.0662], ["N", 0.6667, 0.3333, 0.0662], ["N", 0.8333, 0.6667, 0.0662], ["N", 0.8333, 0.1667, 0.0662], ["Ga", 0.0, 0.5, 0.1063], ["Ga", 0.1667, 0.8333, 0.1063], ["Ga", 0.0, 0.0, 0.1063], ["Ga", 0.1667, 0.3333, 0.1063], ["Ga", 0.3333, 0.6667, 0.1063], ["Ga", 0.3333, 0.1667, 0.1063], ["Ga", 0.5, 0.5, 0.1063], ["Ga", 0.6667, 0.8333, 0.1063], ["Ga", 0.5, 0.0, 0.1063], ["Ga", 0.6667, 0.3333, 0.1063], ["Ga", 0.8333, 0.6667, 0.1063], ["Ga", 0.8333, 0.1667, 0.1063], ["N", 0.1667, 0.6667, 0.1194], ["N", 0.3333, 1.0, 0.1194], ["N", 0.1667, 0.1667, 0.1194], ["N", 0.3333, 0.5, 0.1194], ["N", 0.5, 0.8333, 0.1194], ["N", 0.5, 0.3333, 0.1194], ["N", 0.6667, 0.6667, 0.1194], ["N", 0.8333, 1.0, 0.1194], ["N", 0.6667, 0.1667, 0.1194], ["N", 0.8333, 0.5, 0.1194], ["N", 0.0, 0.8333, 0.1194], ["N", 1.0, 0.3333, 0.1194], ["Ga", 0.1667, 0.6667, 0.1594], ["Ga", 0.3333, 1.0, 0.1594], ["Ga", 0.1667, 0.1667, 0.1594], ["Ga", 0.3333, 0.5, 0.1594], ["Ga", 0.5, 0.8333, 0.1594], ["Ga", 0.5, 0.3333, 0.1594], ["Ga", 0.6667, 0.6667, 0.1594], ["Ga", 0.8333, 1.0, 0.1594], ["Ga", 0.6667, 0.1667, 0.1594], ["Ga", 0.8333, 0.5, 0.1594], ["Ga", 0.0, 0.8333, 0.1594], ["Ga", 1.0, 0.3333, 0.1594], ["N", 0.0, 0.5, 0.1725], ["N", 0.1667, 0.8333, 0.1725], ["N", 0.0, 0.0, 0.1725], ["N", 0.1667, 0.3333, 0.1725], ["N", 0.3333, 0.6667, 0.1725], ["N", 0.3333, 0.1667, 0.1725], ["N", 0.5, 0.5, 0.1725], ["N", 0.6667, 0.8333, 0.1725], ["N", 0.5, 0.0, 0.1725], ["N", 0.6667, 0.3333, 0.1725], ["N", 0.8333, 0.6667, 0.1725], ["N", 0.8333, 0.1667, 0.1725], ["Ga", 0.0, 0.5, 0.2126], ["Ga", 0.1667, 0.8333, 0.2126], ["Ga", 0.0, 0.0, 0.2126], ["Ga", 0.1667, 0.3333, 0.2126], ["Ga", 0.3333, 0.6667, 0.2126], ["Ga", 0.3333, 0.1667, 0.2126], ["Ga", 0.5, 0.5, 0.2126], ["Ga", 0.6667, 0.8333, 0.2126], ["Ga", 0.5, 0.0, 0.2126], ["Ga", 0.6667, 0.3333, 0.2126], ["Ga", 0.8333, 0.6667, 0.2126], ["Ga", 0.8333, 0.1667, 0.2126], ["N", 0.1667, 0.6667, 0.2257], ["N", 0.3333, 1.0, 0.2257], ["N", 0.1667, 0.1667, 0.2257], ["N", 0.3333, 0.5, 0.2257], ["N", 0.5, 0.8333, 0.2257], ["N", 0.5, 0.3333, 0.2257], ["N", 0.6667, 0.6667, 0.2257], ["N", 0.8333, 1.0, 0.2257], ["N", 0.6667, 0.1667, 0.2257], ["N", 0.8333, 0.5, 0.2257], ["N", 0.0, 0.8333, 0.2257], ["N", 1.0, 0.3333, 0.2257], ["H", 0.3333, 1.0, 0.2466], ["H", 0.1667, 0.1667, 0.2466], ["H", 0.3333, 0.5, 0.2466], ["H", 0.5, 0.8333, 0.2466], ["H", 0.6667, 0.6667, 0.2466], ["H", 0.6667, 0.1667, 0.2466], ["H", 0.8333, 0.5, 0.2466], ["H", 0.0, 0.8333, 0.2466], ["H", 1.0, 0.3333, 0.2466], ["Ga", 0.6769, 0.6798, 0.7693], ["O", 0.6483, 0.1356, 0.7008], ["O", 0.7629, 0.6449, 0.7047], ["Ga", 0.6564, 0.6511, 0.9479], ["O", 0.1712, 0.1638, 0.6974], ["O", 0.011, 0.8643, 0.7069], ["O", 0.8326, 0.8244, 0.6516], ["O", 0.5221, 0.0083, 0.6131], ["O", 0.9745, 0.1405, 0.8807], ["Ga", 0.4918, 0.8257, 0.6324], ["O", 0.4829, 0.4961, 0.8573], ["O", 0.9987, 0.1824, 0.6517], ["Ga", 0.7058, 0.1308, 0.7415], ["Ga", 0.294, 0.696, 0.8092], ["Ga", 0.0115, 0.3524, 0.6337], ["Ga", 0.4834, 0.4708, 0.8942], ["O", 0.2899, 0.5532, 0.8288], ["O", 0.3413, 0.3542, 0.6523], ["O", 0.5029, 0.1705, 0.6541], ["Ba", 0.576, 0.4271, 0.8156], ["Ba", 0.4988, 0.5283, 0.7072], ["Ga", 0.8378, 0.8189, 0.6892], ["Ga", 0.1688, 0.1974, 0.6605], ["O", 0.8247, 0.4356, 0.8154], ["O", 0.9188, 0.6091, 0.8673], ["O", 0.3225, 0.1532, 0.9646], ["Ga", 0.4927, 0.145, 0.6931], ["O", 0.4267, 0.0174, 0.8649], ["O", 0.1654, 0.8545, 0.6115], ["O", 0.8086, 0.6526, 0.9623], ["O", 0.8112, 0.8273, 0.8613], ["O", 0.2329, 0.7854, 0.8336], ["O", 0.1687, 0.3694, 0.6112], ["Ba", 0.5609, 0.7388, 0.8439], ["O", 0.3409, 0.4992, 0.9094], ["O", 0.8268, 0.6648, 0.6111], ["O", 0.8791, 0.2044, 0.7208], ["Ga", 0.179, 0.6798, 0.9485], ["O", 0.6307, 0.3066, 0.8604], ["Ga", 0.8445, 0.0157, 0.631], ["O", 0.7521, 0.9572, 0.9142], ["O", 0.7153, 0.0433, 0.8531], ["O", 0.9994, 0.5103, 0.6114], ["O", 0.3271, 0.657, 0.962], ["O", 0.9807, 0.0084, 0.9616], ["O", 0.5017, 0.6693, 0.6513], ["O", 0.6194, 0.503, 0.7563], ["Ba", 0.4764, 0.8804, 0.907], ["O", 0.6826, 0.1771, 0.9078], ["Ga", 0.2653, 0.9594, 0.8451], ["Ba", 0.9973, 0.0639, 0.7441], ["O", 0.7174, 0.2954, 0.7535], ["Ba", 0.967, 0.4075, 0.7752], ["O", 0.3667, 0.1712, 0.6122], ["Ga", 0.6737, 0.1707, 0.9461], ["O", 0.0795, 0.9133, 0.8451], ["O", 0.8412, 0.3435, 0.65], ["Ga", 0.6587, 0.6596, 0.6337], ["Ga", 0.7787, 0.0843, 0.6902], ["O", 0.6718, 0.3326, 0.6117], ["O", 0.4791, 0.8381, 0.8009], ["O", 0.3438, 0.6724, 0.611], ["Ga", 0.5814, 0.8813, 0.7687], ["Ga", 0.6811, 0.1769, 0.6331], ["O", 0.1826, 0.3411, 0.9609], ["O", 0.6981, 0.7017, 0.8062], ["Ba", 0.5804, 0.1081, 0.8185], ["O", 0.1659, 0.0083, 0.6532], ["O", 0.6461, 0.5922, 0.9126], ["Ga", 0.8758, 0.9518, 0.8904], ["Ga", 0.498, 0.337, 0.6339], ["Ga", 0.1753, 0.0013, 0.6923], ["Ba", 0.2321, 0.2989, 0.8458], ["Ga", 0.8335, 0.5061, 0.632], ["O", 0.6627, 0.4965, 0.6502], ["O", 0.4891, 0.5168, 0.9633], ["O", 0.4342, 0.2281, 0.7758], ["O", 0.0167, 0.5348, 0.9613], ["O", 0.169, 0.5145, 0.6523], ["O", 0.6653, 0.8149, 0.9627], ["Ga", 0.9989, 0.8358, 0.6318], ["Ga", 0.4981, 0.1802, 0.8871], ["O", 0.9723, 0.9761, 0.6113], ["O", 0.6851, 0.326, 0.9608], ["O", 0.5594, 0.7251, 0.7514], ["O", 0.3336, 0.1247, 0.8248], ["O", 0.2069, 0.8472, 0.9638], ["Ga", 0.8169, 0.4255, 0.853], ["Ga", 0.3517, 0.0188, 0.9514], ["O", 0.5135, 0.014, 0.9622], ["O", 0.7081, 0.0332, 0.6537], ["O", 0.8078, 0.1379, 0.9621], ["O", 0.9141, 0.355, 0.871], ["Ba", 0.8894, 0.0003, 0.8197], ["O", 0.4042, 0.2782, 0.8936], ["Ga", 0.3285, 0.5087, 0.6335], ["O", 0.3893, 0.048, 0.9157], ["Ba", 0.8244, 0.4243, 0.7004], ["O", 0.1679, 0.6433, 0.7819], ["O", 0.5009, 0.5021, 0.6112], ["O", 0.982, 0.6038, 0.7376], ["Ba", 0.2618, 0.8303, 0.7441], ["O", 0.2063, 0.7067, 0.9127], ["O", 0.5294, 0.3061, 0.7118], ["Ba", 0.1742, 0.1514, 0.9242], ["Ga", 0.3342, 0.0069, 0.6338], ["Ga", 0.5634, 0.3183, 0.7497], ["O", 0.8638, 0.7934, 0.7593], ["Ga", 0.8143, 0.1683, 0.8804], ["Ba", 0.8424, 0.5169, 0.9233], ["O", 0.1606, 0.9508, 0.7721], ["O", 0.9972, 0.6737, 0.6503], ["O", 0.6666, 0.8418, 0.6128], ["O", 0.1299, 0.1815, 0.7959], ["Ba", 0.1537, 0.572, 0.8712], ["Ga", 0.8148, 0.9814, 0.9496], ["Ga", 0.3266, 0.4993, 0.9468], ["Ga", 0.903, 0.7075, 0.7321], ["Ba", 0.9957, 0.7304, 0.8024], ["O", 0.334, 0.8408, 0.6481], ["Ga", 0.255, 0.1159, 0.7902], ["Ga", 0.954, 0.7878, 0.8706], ["O", 0.5272, 0.9817, 0.747], ["Ga", 0.1625, 0.6725, 0.6385], ["O", 0.8387, 0.1719, 0.6104], ["O", 0.9908, 0.886, 0.903], ["O", 0.327, 0.9925, 0.701], ["O", 0.7622, 0.0459, 0.7732], ["O", 0.7873, 0.9357, 0.7035]]}, "structure_after_r2scan": {"lattice_angstrom": [[9.567, 5.524, 0.0], [-9.567, 5.524, 0.0], [0.0, 0.0, 48.868]], "sites_fractional": [["Ga", 0.0014, 0.501, 0.5736], ["Ga", 0.1677, 0.8347, 0.5738], ["Ga", 0.9988, 0.9982, 0.5744], ["Ga", 0.1679, 0.3362, 0.5743], ["Ga", 0.3349, 0.6665, 0.5733], ["Ga", 0.3368, 0.1671, 0.575], ["Ga", 0.5007, 0.5007, 0.5732], ["Ga", 0.6678, 0.8346, 0.5745], ["Ga", 0.504, 0.0015, 0.5746], ["Ga", 0.6673, 0.3332, 0.5736], ["Ga", 0.8334, 0.6667, 0.5731], ["Ga", 0.8347, 0.1679, 0.5728], ["N", 0.1684, 0.6682, 0.5611], ["N", 0.3364, 0.0005, 0.5614], ["N", 0.1681, 0.1667, 0.5624], ["N", 0.3346, 0.5005, 0.5604], ["N", 0.502, 0.8349, 0.5611], ["N", 0.5011, 0.3339, 0.5609], ["N", 0.6674, 0.6688, 0.5609], ["N", 0.8337, 0.0001, 0.5608], ["N", 0.6673, 0.1672, 0.5607], ["N", 0.8338, 0.5, 0.5607], ["N", 0.0009, 0.8335, 0.5607], ["N", 0.0012, 0.3345, 0.5605], ["Ga", 0.1669, 0.667, 0.5211], ["Ga", 0.3341, 0.0002, 0.5213], ["Ga", 0.167, 0.1668, 0.5217], ["Ga", 0.3334, 0.4999, 0.5208], ["Ga", 0.5005, 0.8339, 0.5212], ["Ga", 0.5, 0.3333, 0.5211], ["Ga", 0.6667, 0.6672, 0.521], ["Ga", 0.8333, 0.9997, 0.521], ["Ga", 0.6664, 0.1666, 0.5209], ["Ga", 0.8334, 0.4999, 0.5209], ["Ga", 0.0002, 0.8335, 0.5209], ["Ga", 0.0004, 0.3336, 0.5209], ["N", 0.0, 0.5, 0.5079], ["N", 0.1667, 0.8333, 0.5079], ["N", 0.0, 0.0, 0.5079], ["N", 0.1667, 0.3333, 0.5079], ["N", 0.3333, 0.6667, 0.5079], ["N", 0.3333, 0.1667, 0.5079], ["N", 0.5, 0.5, 0.5079], ["N", 0.6667, 0.8333, 0.5079], ["N", 0.5, 0.0, 0.5079], ["N", 0.6667, 0.3333, 0.5079], ["N", 0.8333, 0.6667, 0.5079], ["N", 0.8333, 0.1667, 0.5079], ["Ga", 0.0, 0.5, 0.4679], ["Ga", 0.1667, 0.8333, 0.4679], ["Ga", 0.0, 0.0, 0.4679], ["Ga", 0.1667, 0.3333, 0.4679], ["Ga", 0.3333, 0.6667, 0.4679], ["Ga", 0.3333, 0.1667, 0.4679], ["Ga", 0.5, 0.5, 0.4679], ["Ga", 0.6667, 0.8333, 0.4679], ["Ga", 0.5, 0.0, 0.4679], ["Ga", 0.6667, 0.3333, 0.4679], ["Ga", 0.8333, 0.6667, 0.4679], ["Ga", 0.8333, 0.1667, 0.4679], ["N", 0.1667, 0.6667, 0.4548], ["N", 0.3333, 1.0, 0.4548], ["N", 0.1667, 0.1667, 0.4548], ["N", 0.3333, 0.5, 0.4548], ["N", 0.5, 0.8333, 0.4548], ["N", 0.5, 0.3333, 0.4548], ["N", 0.6667, 0.6667, 0.4548], ["N", 0.8333, 1.0, 0.4548], ["N", 0.6667, 0.1667, 0.4548], ["N", 0.8333, 0.5, 0.4548], ["N", 0.0, 0.8333, 0.4548], ["N", 1.0, 0.3333, 0.4548], ["Ga", 0.1667, 0.6667, 0.4147], ["Ga", 0.3333, 1.0, 0.4147], ["Ga", 0.1667, 0.1667, 0.4147], ["Ga", 0.3333, 0.5, 0.4147], ["Ga", 0.5, 0.8333, 0.4147], ["Ga", 0.5, 0.3333, 0.4147], ["Ga", 0.6667, 0.6667, 0.4147], ["Ga", 0.8333, 1.0, 0.4147], ["Ga", 0.6667, 0.1667, 0.4147], ["Ga", 0.8333, 0.5, 0.4147], ["Ga", 0.0, 0.8333, 0.4147], ["Ga", 1.0, 0.3333, 0.4147], ["N", 0.0, 0.5, 0.4016], ["N", 0.1667, 0.8333, 0.4016], ["N", 0.0, 0.0, 0.4016], ["N", 0.1667, 0.3333, 0.4016], ["N", 0.3333, 0.6667, 0.4016], ["N", 0.3333, 0.1667, 0.4016], ["N", 0.5, 0.5, 0.4016], ["N", 0.6667, 0.8333, 0.4016], ["N", 0.5, 0.0, 0.4016], ["N", 0.6667, 0.3333, 0.4016], ["N", 0.8333, 0.6667, 0.4016], ["N", 0.8333, 0.1667, 0.4016], ["Ga", 0.0, 0.5, 0.3616], ["Ga", 0.1667, 0.8333, 0.3616], ["Ga", 0.0, 0.0, 0.3616], ["Ga", 0.1667, 0.3333, 0.3616], ["Ga", 0.3333, 0.6667, 0.3616], ["Ga", 0.3333, 0.1667, 0.3616], ["Ga", 0.5, 0.5, 0.3616], ["Ga", 0.6667, 0.8333, 0.3616], ["Ga", 0.5, 0.0, 0.3616], ["Ga", 0.6667, 0.3333, 0.3616], ["Ga", 0.8333, 0.6667, 0.3616], ["Ga", 0.8333, 0.1667, 0.3616], ["N", 0.1667, 0.6667, 0.3485], ["N", 0.3333, 1.0, 0.3485], ["N", 0.1667, 0.1667, 0.3485], ["N", 0.3333, 0.5, 0.3485], ["N", 0.5, 0.8333, 0.3485], ["N", 0.5, 0.3333, 0.3485], ["N", 0.6667, 0.6667, 0.3485], ["N", 0.8333, 1.0, 0.3485], ["N", 0.6667, 0.1667, 0.3485], ["N", 0.8333, 0.5, 0.3485], ["N", 0.0, 0.8333, 0.3485], ["N", 1.0, 0.3333, 0.3485], ["H", 0.3333, 1.0, 0.3276], ["H", 0.1667, 0.1667, 0.3276], ["H", 0.3333, 0.5, 0.3276], ["H", 0.5, 0.8333, 0.3276], ["H", 0.6667, 0.6667, 0.3276], ["H", 0.6667, 0.1667, 0.3276], ["H", 0.8333, 0.5, 0.3276], ["H", 0.0, 0.8333, 0.3276], ["H", 1.0, 0.3333, 0.3276], ["Ga", 0.9985, 0.501, 0.9988], ["Ga", 0.1677, 0.8338, 0.0019], ["Ga", 0.9992, 0.0011, 0.9987], ["Ga", 0.1651, 0.331, 0.9984], ["Ga", 0.3318, 0.6639, 0.0009], ["Ga", 0.3306, 0.1666, 0.0013], ["Ga", 0.4971, 0.4992, 0.0012], ["Ga", 0.6644, 0.8296, 0.0006], ["Ga", 0.5013, 0.0002, 0.0015], ["Ga", 0.6672, 0.3343, 0.9989], ["Ga", 0.8317, 0.6651, 0.9992], ["Ga", 0.8309, 0.1658, 0.0007], ["N", 0.1662, 0.6654, 0.0136], ["N", 0.3351, 0.0004, 0.0142], ["N", 0.1632, 0.166, 0.0134], ["N", 0.3301, 0.4976, 0.0137], ["N", 0.4991, 0.8317, 0.0129], ["N", 0.5006, 0.334, 0.0127], ["N", 0.6654, 0.6655, 0.0136], ["N", 0.8304, 0.9981, 0.013], ["N", 0.6662, 0.1677, 0.0136], ["N", 0.8327, 0.4998, 0.0129], ["N", 0.9991, 0.8337, 0.0122], ["N", 0.9987, 0.3332, 0.0119], ["Ga", 0.1662, 0.666, 0.0532], ["Ga", 0.3337, 0.0002, 0.0536], ["Ga", 0.1657, 0.1668, 0.0529], ["Ga", 0.3325, 0.4991, 0.0532], ["Ga", 0.4999, 0.833, 0.0532], ["Ga", 0.5007, 0.3336, 0.0528], ["Ga", 0.6669, 0.6666, 0.0532], ["Ga", 0.8334, 0.9999, 0.0529], ["Ga", 0.6669, 0.1674, 0.0532], ["Ga", 0.8334, 0.5, 0.0526], ["Ga", 0.9993, 0.8336, 0.0526], ["Ga", 0.0005, 0.3339, 0.0523], ["N", 0.0, 0.5, 0.0662], ["N", 0.1667, 0.8333, 0.0662], ["N", 0.0, 0.0, 0.0662], ["N", 0.1667, 0.3333, 0.0662], ["N", 0.3333, 0.6667, 0.0662], ["N", 0.3333, 0.1667, 0.0662], ["N", 0.5, 0.5, 0.0662], ["N", 0.6667, 0.8333, 0.0662], ["N", 0.5, 0.0, 0.0662], ["N", 0.6667, 0.3333, 0.0662], ["N", 0.8333, 0.6667, 0.0662], ["N", 0.8333, 0.1667, 0.0662], ["Ga", 0.0, 0.5, 0.1063], ["Ga", 0.1667, 0.8333, 0.1063], ["Ga", 0.0, 0.0, 0.1063], ["Ga", 0.1667, 0.3333, 0.1063], ["Ga", 0.3333, 0.6667, 0.1063], ["Ga", 0.3333, 0.1667, 0.1063], ["Ga", 0.5, 0.5, 0.1063], ["Ga", 0.6667, 0.8333, 0.1063], ["Ga", 0.5, 0.0, 0.1063], ["Ga", 0.6667, 0.3333, 0.1063], ["Ga", 0.8333, 0.6667, 0.1063], ["Ga", 0.8333, 0.1667, 0.1063], ["N", 0.1667, 0.6667, 0.1194], ["N", 0.3333, 1.0, 0.1194], ["N", 0.1667, 0.1667, 0.1194], ["N", 0.3333, 0.5, 0.1194], ["N", 0.5, 0.8333, 0.1194], ["N", 0.5, 0.3333, 0.1194], ["N", 0.6667, 0.6667, 0.1194], ["N", 0.8333, 1.0, 0.1194], ["N", 0.6667, 0.1667, 0.1194], ["N", 0.8333, 0.5, 0.1194], ["N", 0.0, 0.8333, 0.1194], ["N", 1.0, 0.3333, 0.1194], ["Ga", 0.1667, 0.6667, 0.1594], ["Ga", 0.3333, 1.0, 0.1594], ["Ga", 0.1667, 0.1667, 0.1594], ["Ga", 0.3333, 0.5, 0.1594], ["Ga", 0.5, 0.8333, 0.1594], ["Ga", 0.5, 0.3333, 0.1594], ["Ga", 0.6667, 0.6667, 0.1594], ["Ga", 0.8333, 1.0, 0.1594], ["Ga", 0.6667, 0.1667, 0.1594], ["Ga", 0.8333, 0.5, 0.1594], ["Ga", 0.0, 0.8333, 0.1594], ["Ga", 1.0, 0.3333, 0.1594], ["N", 0.0, 0.5, 0.1725], ["N", 0.1667, 0.8333, 0.1725], ["N", 0.0, 0.0, 0.1725], ["N", 0.1667, 0.3333, 0.1725], ["N", 0.3333, 0.6667, 0.1725], ["N", 0.3333, 0.1667, 0.1725], ["N", 0.5, 0.5, 0.1725], ["N", 0.6667, 0.8333, 0.1725], ["N", 0.5, 0.0, 0.1725], ["N", 0.6667, 0.3333, 0.1725], ["N", 0.8333, 0.6667, 0.1725], ["N", 0.8333, 0.1667, 0.1725], ["Ga", 0.0, 0.5, 0.2126], ["Ga", 0.1667, 0.8333, 0.2126], ["Ga", 0.0, 0.0, 0.2126], ["Ga", 0.1667, 0.3333, 0.2126], ["Ga", 0.3333, 0.6667, 0.2126], ["Ga", 0.3333, 0.1667, 0.2126], ["Ga", 0.5, 0.5, 0.2126], ["Ga", 0.6667, 0.8333, 0.2126], ["Ga", 0.5, 0.0, 0.2126], ["Ga", 0.6667, 0.3333, 0.2126], ["Ga", 0.8333, 0.6667, 0.2126], ["Ga", 0.8333, 0.1667, 0.2126], ["N", 0.1667, 0.6667, 0.2257], ["N", 0.3333, 1.0, 0.2257], ["N", 0.1667, 0.1667, 0.2257], ["N", 0.3333, 0.5, 0.2257], ["N", 0.5, 0.8333, 0.2257], ["N", 0.5, 0.3333, 0.2257], ["N", 0.6667, 0.6667, 0.2257], ["N", 0.8333, 1.0, 0.2257], ["N", 0.6667, 0.1667, 0.2257], ["N", 0.8333, 0.5, 0.2257], ["N", 0.0, 0.8333, 0.2257], ["N", 1.0, 0.3333, 0.2257], ["H", 0.3333, 1.0, 0.2466], ["H", 0.1667, 0.1667, 0.2466], ["H", 0.3333, 0.5, 0.2466], ["H", 0.5, 0.8333, 0.2466], ["H", 0.6667, 0.6667, 0.2466], ["H", 0.6667, 0.1667, 0.2466], ["H", 0.8333, 0.5, 0.2466], ["H", 0.0, 0.8333, 0.2466], ["H", 1.0, 0.3333, 0.2466], ["Ga", 0.6618, 0.6622, 0.7723], ["O", 0.6262, 0.1072, 0.7024], ["O", 0.7532, 0.6201, 0.7043], ["Ga", 0.6573, 0.6569, 0.9473], ["O", 0.1675, 0.162, 0.6964], ["O", 0.0081, 0.8577, 0.707], ["O", 0.8318, 0.8154, 0.6526], ["O", 0.5208, 0.0045, 0.6133], ["O", 0.9816, 0.136, 0.8763], ["Ga", 0.4926, 0.822, 0.6329], ["O", 0.4705, 0.4695, 0.858], ["O", 0.9997, 0.1788, 0.6506], ["Ga", 0.6782, 0.0971, 0.7435], ["Ga", 0.2818, 0.6762, 0.81], ["Ga", 0.012, 0.3491, 0.6336], ["Ga", 0.4835, 0.4644, 0.8951], ["O", 0.27, 0.5291, 0.8294], ["O", 0.3428, 0.3502, 0.6523], ["O", 0.5031, 0.1655, 0.6543], ["Ba", 0.5706, 0.4024, 0.8174], ["Ba", 0.4903, 0.514, 0.7046], ["Ga", 0.8377, 0.7987, 0.6905], ["Ga", 0.1689, 0.1922, 0.6594], ["O", 0.8339, 0.4234, 0.8177], ["O", 0.9138, 0.597, 0.8692], ["O", 0.3157, 0.1439, 0.9646], ["Ga", 0.4832, 0.1347, 0.6931], ["O", 0.4232, 0.013, 0.8649], ["O", 0.1647, 0.846, 0.6119], ["O", 0.805, 0.652, 0.9623], ["O", 0.8076, 0.8151, 0.8619], ["O", 0.2295, 0.7705, 0.8352], ["O", 0.1696, 0.3662, 0.6112], ["Ba", 0.5486, 0.7141, 0.8463], ["O", 0.3387, 0.4928, 0.9095], ["O", 0.8274, 0.6607, 0.6112], ["O", 0.8534, 0.1707, 0.7227], ["Ga", 0.1732, 0.6728, 0.9484], ["O", 0.6263, 0.2935, 0.8602], ["Ga", 0.8447, 0.0132, 0.6316], ["O", 0.7747, 0.9894, 0.9123], ["O", 0.7065, 0.0265, 0.8553], ["O", 0.9987, 0.5051, 0.6115], ["O", 0.3221, 0.6521, 0.9624], ["O", 0.982, 0.0138, 0.9616], ["O", 0.5, 0.6634, 0.6517], ["O", 0.6546, 0.5011, 0.756], ["Ba", 0.4684, 0.8722, 0.9055], ["O", 0.6606, 0.164, 0.9088], ["Ga", 0.2634, 0.9485, 0.8443], ["Ba", 0.9811, 0.0338, 0.7441], ["O", 0.6856, 0.2554, 0.7582], ["Ba", 0.9564, 0.386, 0.7765], ["O", 0.367, 0.1674, 0.6123], ["Ga", 0.6623, 0.1665, 0.9467], ["O", 0.0776, 0.9022, 0.8455], ["O", 0.8399, 0.3382, 0.6499], ["Ga", 0.6597, 0.6576, 0.6339], ["Ga", 0.751, 0.0485, 0.6924], ["O", 0.6707, 0.3292, 0.6118], ["O", 0.4706, 0.8119, 0.8036], ["O", 0.3439, 0.6701, 0.6112], ["Ga", 0.5532, 0.8475, 0.7695], ["Ga", 0.6796, 0.1713, 0.6331], ["O", 0.1838, 0.339, 0.9612], ["O", 0.683, 0.6742, 0.8089], ["Ba", 0.5782, 0.0852, 0.8197], ["O", 0.1656, 0.0043, 0.6525], ["O", 0.6448, 0.6048, 0.9117], ["Ga", 0.8834, 0.9516, 0.8886], ["Ga", 0.4992, 0.3334, 0.6335], ["Ga", 0.1651, 0.9953, 0.6919], ["Ba", 0.2181, 0.2814, 0.8437], ["Ga", 0.8332, 0.5021, 0.6322], ["O", 0.6613, 0.4923, 0.65], ["O", 0.4911, 0.5225, 0.9634], ["O", 0.4069, 0.2545, 0.7727], ["O", 0.0107, 0.5297, 0.9617], ["O", 0.1691, 0.5113, 0.6522], ["O", 0.6695, 0.8233, 0.9615], ["Ga", 0.9957, 0.8289, 0.6322], ["Ga", 0.5012, 0.1717, 0.8887], ["O", 0.9682, 0.9688, 0.6117], ["O", 0.6792, 0.324, 0.9614], ["O", 0.5351, 0.6884, 0.7535], ["O", 0.3351, 0.1084, 0.8217], ["O", 0.2001, 0.8383, 0.9644], ["Ga", 0.8139, 0.4121, 0.855], ["Ga", 0.3409, 0.0079, 0.9507], ["O", 0.5053, 0.0107, 0.9627], ["O", 0.7031, 0.0233, 0.6542], ["O", 0.8011, 0.1389, 0.9625], ["O", 0.9004, 0.3419, 0.8771], ["Ba", 0.8737, 0.9779, 0.8194], ["O", 0.4299, 0.2817, 0.9011], ["Ga", 0.3295, 0.5051, 0.6331], ["O", 0.3679, 0.0261, 0.9149], ["Ba", 0.8172, 0.3945, 0.7007], ["O", 0.159, 0.63, 0.7821], ["O", 0.5001, 0.4999, 0.6112], ["O", 0.9507, 0.5644, 0.7404], ["Ba", 0.2246, 0.8003, 0.7406], ["O", 0.204, 0.6984, 0.9129], ["O", 0.5319, 0.2989, 0.7119], ["Ba", 0.1773, 0.1508, 0.9234], ["Ga", 0.3337, 0.0022, 0.6339], ["Ga", 0.5529, 0.3047, 0.7501], ["O", 0.8476, 0.7724, 0.7607], ["Ga", 0.8091, 0.1512, 0.8824], ["Ba", 0.8334, 0.5098, 0.9235], ["O", 0.1558, 0.939, 0.7714], ["O", 0.9967, 0.668, 0.6504], ["O", 0.6654, 0.8357, 0.6133], ["O", 0.1104, 0.1567, 0.7963], ["Ba", 0.1457, 0.5515, 0.8732], ["Ga", 0.8196, 0.9917, 0.9487], ["Ga", 0.3264, 0.4975, 0.9467], ["Ga", 0.835, 0.6332, 0.7383], ["Ba", 0.9939, 0.7171, 0.8033], ["O", 0.3346, 0.8368, 0.6488], ["Ga", 0.2465, 0.1064, 0.7886], ["Ga", 0.953, 0.7777, 0.8712], ["O", 0.4965, 0.9442, 0.7476], ["Ga", 0.1629, 0.67, 0.6379], ["O", 0.8348, 0.1659, 0.6107], ["O", 0.9902, 0.8816, 0.9032], ["O", 0.3169, 0.9881, 0.7016], ["O", 0.7351, 0.0114, 0.7739], ["O", 0.7612, 0.8987, 0.7039]]}, "definitions": "The barrier for holes is the channel's valence edge less the insulator's, and that for electrons is the insulator's conduction edge less the channel's. By our own rule, the glass's valence edge passes over one filled level for every 20 anions, which in oxides usually puts it 0.2 to 0.7 eV under the highest, and with nitrogen can put it further. Its conduction edge passes over up to as many empty levels that are spread over fewer than ten atoms.", "run_times": ["r²SCAN and HSE06 on the channel's crystal (4 atoms): 11 s on 16 vCPUs (Intel Xeon).", "melt, quench and vibrations of the glass with PET-MAD, 6 runs (113 atoms): 2,467 to 2,678 s each on 4 vCPUs (AMD EPYC).", "r²SCAN relaxation of the glass in the DFT code, 6 runs (113 atoms): 236 to 598 s each on 16 vCPUs (AMD EPYC, Intel Xeon).", "levels of the glass in the DFT code, once with HSE06 and twice with dielectric-dependent PBE0, 6 runs (113 atoms): 511 to 1,018 s each on 16 vCPUs (AMD EPYC, Intel Xeon).", "melt and quench of the insulator on the channel with PET-MAD, 10 runs (297 atoms): 653 to 1,509 s each on 16 vCPUs (AMD EPYC).", "r²SCAN relaxation of the stack in the DFT code, 10 runs (387 atoms): 439 to 1,197 s each on 16 vCPUs (Intel Xeon)."]}